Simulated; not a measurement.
{"formula": "K2TlFeF6", "space_group": "P2_1/c", "property": "magnetic ground state among collinear orders", "method": {"name": "r²SCAN+U (U = 2.5 eV on Fe)", "program": "dft", "known_error": "On oxides and halides with a U in our tests, it told rightly whether a magnet has a net moment or is an antiferromagnet in 158 of 184, missed measured ordered moments by 0.3 μB on average, and gave an order to 10 of 11 that really have none. Its competing phases and elements may have used any of our builds. Put on one zero, their energies agreed within 0.13 meV per atom in nine of ten, but about one magnetic run in fifty ended in another state."}, "notes": ["The moments are spins alone, and a site's is that within a sphere whose radius is about 0.4 of its atom's shortest bond.", "A label such as F1 counts that element's sites, in the structure's order.", "The values with spin–orbit coupling rest on a further run, with no atom moved and the spins started along c. All the others leave it out.", "In our tests on five chlorides and bromides, the gap in r²SCAN with a U was up to 1.5 eV too narrow. We have tested no fluoride, whose gap may be several eV too narrow."], "caution": "Some of these results are doubtful; see the notes after them.", "structure": {"cell": {"a": 6.127, "b": 6.475, "c": 10.716, "beta": 125.53}, "sites": [["K", "4e", 0.2621, 0.0523, 0.7446], ["Tl", "2a", 0, 0, 0], ["Fe", "2d", 0.5, 0, 0.5], ["F", "4e", 0.1843, 0.0632, 0.2953], ["F", "4e", 0.2829, 0.6639, 0.0417], ["F", "4e", 0.4259, 0.2445, 0.5773]], "relaxed_in": "r²SCAN+U (U = 2.5 eV on Fe)", "starting_structure": "a calculated one from the Alexandria database"}, "values": {"magnetic_order": "antiferromagnetic", "kind_of_order_is_decided_in_this_method": true, "net_moment_μB_per_formula_unit": 0.0, "site_moments_μB": {"Fe": [4.09, -4.09], "F1": [0.09, -0.09], "F2": [0.09, -0.09], "F3": [0.09, -0.09]}, "with_spin_orbit": {"sizes_of_spin_moments_μB": {"Fe": 4.09}}, "without_it_on_the_same_k_points": {"sizes_of_spin_moments_μB": {"Fe": 4.09}}, "list_of_orders": [{"order": "the ground state's order (spins opposed in all of the Fe–Fe pairs at 6.13 Å, none at 6.21 Å, all at 6.26 Å and none at 6.47 Å)", "energy_meV_per_magnetic_atom": -1.6}, {"order": "spins opposed in all of the Fe–Fe pairs at 6.13 Å, all at 6.21 Å, none at 6.26 Å and none at 6.47 Å", "energy_meV_per_magnetic_atom": -1.5}, {"order": "spins opposed in all of the Fe–Fe pairs at 6.13 Å, half at 6.21 Å, half at 6.26 Å and none at 6.47 Å", "energy_meV_per_magnetic_atom": -1.3}, {"order": "spins opposed in none of the Fe–Fe pairs at 6.13 Å, half at 6.21 Å, half at 6.26 Å and all at 6.47 Å", "energy_meV_per_magnetic_atom": -1.2}, {"order": "parallel spins", "energy_meV_per_magnetic_atom": 0}]}, "ground_state": {"method": "r²SCAN+U", "program": "dft", "energy_above_hull_meV_per_atom": 19}, "notes_on_the_results": {"notes": ["By their coarse meshes of k-points, the list's energies can be several meV off.", "Spins are opposed in all of the Fe–Fe pairs at 6.13 Å and in none at 6.21 Å. The spins form alternating (1 0 −2) layers, 5.0 Å apart. With its spins parallel, the net moment is 5.00 μB per formula unit, which counts the spin outside the spheres too.", "This is the lowest state found from nine collinear starts. The list's distances and energies, per Fe, are from rougher runs with fewer k-points, on the structure relaxed from parallel spins. With the full k-points, and relaxed only where that promised a gain, this state lies 1.7 meV per Fe below parallel spins. Relaxing this order promised next to no gain, so its structure is the one to which the parallel start relaxed. The list leaves out further states, from −0.5 up."]}}